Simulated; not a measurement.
{"formula": "TaMnRuAl", "space_group": "P4mm", "property": "plasma frequency and Fermi velocity", "method": {"name": "r²SCAN", "program": "The DFT code and BoltzTraP2 26.3.1", "known_error": "In our tests on 28 metals, its plasma frequencies missed the measured ones by 13% in the median and were mostly too high, most of all in the magnets Fe and FeSn, at 1.7 and 2.6 times the measured."}, "notes": ["BoltzTraP2 interpolated the bands from 296 irreducible k-points. The sums over the Fermi surface are at 300 K, without spin–orbit coupling. The plasma frequency is Drude's, unscreened. All electrons are taken to have one mean free path λ, which isn't calculated. Correlations that make electrons heavier are left out.", "These are the figures of the magnetic order that is given, and can change much with that order.", "The remaining notes are on the crystal's structure and ground state.", "r²SCAN can give a metal moments that are too large, or that the real one lacks, and can choose the wrong order."], "caution": "The crystal's structure or ground state is in some doubt; see the notes after the results.", "structure": {"cell": {"a": 3.094, "c": 6.024}, "sites": [["Ta", "1a", 0, 0, 0], ["Mn", "1b", 0.5, 0.5, 0.2548], ["Ru", "1b", 0.5, 0.5, 0.7417], ["Al", "1a", 0, 0, 0.4986]], "relaxed_in": "r²SCAN", "starting_structure": "a calculated one from the Alexandria database"}, "values": {"plasma_frequency_eV": 2.61, "rms_fermi_velocity_1e5_m_per_s": 3.01, "resistivity_times_mean_free_path_1e-16_ohm_m2": 23.1, "lowest_plasma_frequency_eV": 1.4, "highest_plasma_frequency_eV": 3.05, "resistivity_times_mean_free_path_along_best_axis_1e-16_ohm_m2": 17.3, "resistivity_times_mean_free_path_along_worst_axis_1e-16_ohm_m2": 71.0}, "ground_state": {"method": "r²SCAN", "program": "dft", "energy_above_hull_meV_per_atom": 120, "magnetic_order": "antiferromagnetic"}, "notes_on_the_results": {"notes": ["The plasma frequency is 3.05 eV in the ab plane and 1.40 along c, with a root mean square of 2.61. On their own k-mesh, these sums have 0.42 states per eV and atom at the Fermi level.", "The resistivity times λ is 17.3 × 10⁻¹⁶ Ω m² in the ab plane and 71.0 along c, with a harmonic mean of 23.1.", "The remaining notes are on the crystal's structure and ground state.", "In its magnetic order, a distortion strains the crystal by up to 0.4%, which is averaged out in the structure that is given."]}, "run_times": {"this_property": ["r²SCAN single point with band energies, 3 runs (8 atoms, 2,048 k-points, spin-polarised): from 69 s (bands at 296 k-points) to 83 s (bands at 320 k-points) on 16 vCPUs (Intel Xeon), summing to 3.8 min.", "BoltzTraP2, band interpolation and Boltzmann transport, 2 runs (8 atoms, 10 bands): 5 s (115 irreducible k-points) and 7 s (296 irreducible k-points) on 4 vCPUs (Intel Xeon).", "Together these used 62 vCPU-minutes."]}}